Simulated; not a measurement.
{"formula": "Cr2Ni6Ru", "space_group": "C2/m", "property": "magnetic ground state among collinear orders", "method": {"name": "r²SCAN", "program": "dft", "known_error": "On metals of V to Ni other than oxides and halides in our tests, it told rightly whether a magnet has a net moment or is an antiferromagnet in 82 of 96, made strong magnets' net moments 14% too large on average, and gave moments to 13 of 22 that have no magnetic order. Its competing phases and elements may have used any of our builds. Put on one zero, their energies agreed within 0.13 meV per atom in nine of ten, but about one magnetic run in fifty ended in another state."}, "notes": ["The moments are spins alone, and a site's is that within a sphere whose radius is about 0.4 of its atom's shortest bond.", "A label such as Ni1 counts that element's sites, in the structure's order.", "r²SCAN puts the magnetic metals Cr, Fe and Co too low in energy beside many of their compounds, so one that has been made can seem unstable, most of all where that element is among its competing phases.", "Plain r²SCAN's moments in the antiferromagnetic metals that we tested were about right where the measured ones are large, but 1 to 2 μB too high where those are about 2 μB or less. Plain r²SCAN also gives moments, small or large, to many metals that have no magnetic order."], "caution": "Some of these results are doubtful; see the notes after them.", "structure": {"cell": {"a": 10.78, "b": 3.553, "c": 5.639, "beta": 108.65}, "sites": [["Cr", "4i", 0.4436, 0, 0.6699], ["Ni", "4i", 0.1146, 0, 0.6682], ["Ni", "4i", 0.2252, 0, 0.3334], ["Ni", "4i", 0.3286, 0, 0.9989], ["Ru", "2a", 0, 0, 0]], "relaxed_in": "r²SCAN", "starting_structure": "a calculated one from the Alexandria database"}, "values": {"magnetic_order": "antiferromagnetic", "kind_of_order_is_decided_in_this_method": true, "net_moment_μB_per_formula_unit": 0.0, "site_moments_μB": {"Cr": [2.52, -2.52], "Ni1": [0.4, -0.4], "Ni2": [0.41, -0.41], "Ni3": [0.56, -0.56], "Ru": [0.96, -0.96]}, "list_of_orders": [{"order": "the ground state's order (spins opposed in all of the Cr–Ru pairs at 2.48 Å, all of the Cr–Cr pairs at 2.64 Å, none at 3.50 Å and all at 4.38 Å)", "energy_meV_per_magnetic_atom": -42}, {"order": "spins opposed in all of the Cr–Ru pairs at 2.48 Å, none of the Cr–Cr pairs at 2.64 Å, none at 3.50 Å and all at 4.38 Å", "energy_meV_per_magnetic_atom": -14.1}, {"order": "spins opposed in all of the Cr–Ru pairs at 2.48 Å, all of the Cr–Cr pairs at 2.64 Å, none at 3.50 Å and none at 4.38 Å (0.7 μB on Ru)", "energy_meV_per_magnetic_atom": -10.5}, {"order": "Cr opposed to Ru (spins opposed in all of the Cr–Ru pairs at 2.48 Å, none of the Cr–Cr pairs at 2.64 Å, none at 3.50 Å and none at 4.38 Å)", "energy_meV_per_magnetic_atom": 0}]}, "ground_state": {"method": "r²SCAN", "program": "dft", "energy_above_hull_meV_per_atom": 53}, "notes_on_the_results": {"notes": ["By their coarse meshes of k-points, the list's energies can be several meV off.", "Spins are parallel out to 2.46 Å, and opposed in all of the Cr–Ni3 pairs at 2.54 Å and in all at 2.57 Å. That leaves out the Ni atoms with smaller moments. The spins form alternating (001) layers, 1.8 Å apart.", "This is the lowest state found from 15 collinear starts. The list's distances and energies, per magnetic atom, are from rougher runs with fewer k-points, on the structure relaxed from parallel spins. With the two compared states relaxed and with the full k-points, this state lies 48 meV per magnetic atom below the state that parallel spins led to. Some spins of a parallel start turned over by themselves, so there is no relaxed parallel state to compare with. One of the rougher runs did end with its spins parallel on Cr with Ru opposed (0.7 μB on Ru), at +8.1 on the list's scale. The list leaves out further states, from −9.5 up. The atoms that count as magnetic here are all of the Cr and 1/3 of the Ni.", "The ground state leaves out spin–orbit coupling, which is strong on Ru, and can change or remove the moments, and with them the order and any gap."]}}